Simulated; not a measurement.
{"film": "amorphous InGaZnO₄ of low density (4.75 g/cm³)", "defect": "an oxygen vacancy", "method": "Plane-wave PAW DFT in VASP 6.6.1, with the potentials In_d, Ga_d_GW, Zn, O and H, at 450 eV, in a periodic amorphous cell of about 72 metal atoms, made self-consistent at the one k-point (¼, ¼, ¼). Each run begins with a rough one in PBEsol, which in a charged cell gives a BRMIX warning, as it starts from neutral atoms. Every run is a single point at a structure that r²SCAN relaxed in our DFT code, in a cell that a learned potential had quenched. A defect's structure is a minimum from a search about one site. It needn't be the lowest there, nor its charge the stable one. The cell has one defect for about 100 O, and a uniform background cancels any charge. Its O are matched to the perfect film's by the least movement, which also names any vacant site, and a distance from the defect is from the nearest of that site and its H. r²SCAN and LAK are meta-GGAs, and HSE06 is a screened hybrid. A quadrupole coupling, as NMR sees it, is C_Q = eQV_zz/h, where V_zz is the largest principal value in size of the electric field gradient at the nucleus, with the atoms at rest and no spin. η is that tensor's asymmetry, from 0 to 1, and near 1 the sign of C_Q means little. Q is 2.85783 for ²H, −25.58 for ¹⁷O, 772 for ¹¹⁵In, 107 for ⁷¹Ga and 122 for ⁶⁷Zn, in mb (Pyykkö, Mol. Phys. 116, 1328, 2018), the last good to 8%. The cores are frozen, so their polarisation is left out. The atoms described are any H, any hydroxyl's O, the nearest metal to any H on metal and, where electrons are trapped, the nearby metal or pair of metals whose spheres gain most s electrons in r²SCAN. Beside an H, those must also match the metals that hold the electrons in our DFT code. If that leaves no O or no metal, the most changed one is added, which is that within 4 Å whose 1s level the defect moves most, up or down. In, Ga and Zn count as bonded to O within 2.65, 2.35 and 2.5 Å, and to H within 2.45, 2.2 and 2.25, and H to O within 1.3.", "film's_making": "The film is modelled by 8 cubic, periodic and stoichiometric cells of 168 atoms, with no surface and no hydrogen of their own. A learned potential cooled each from a melt, at 10 K/ps from 1,900 to 700 K, in a swollen box that it then released, which left it less dense, with wider voids. r²SCAN relaxed the cells to zero pressure, though a cube keeps a shear stress of about 1 GPa, and aged them: it put a vacancy (neutral, and +2) or a proton at each O, or a hydride beside each metal atom, relaxed, undid that and relaxed again, and kept any form that was over 0.04 eV lower with no O–O or metal–metal bond. A wider search can still find lower ones. A sputtered or ALD film isn't made so, and its structure may differ.", "known_errors": "Against PySCF's r²SCAN with all electrons in 11 small molecules, the gradients at In, Ga and Zn were on average 10 to 12% too small with the usual potentials, and 2 to 4% with semicore ones, which free the next s and p shells. With either they were about 4% too small at O, and 3% too large at H. In four cells of amorphous InGaZnO₄, semicore potentials raised In's by 10%, Ga's by 9% and Zn's by 4%. No value here is corrected for that. In five defects' cells with the usual potentials, a cutoff of 600 eV or four k-points moved an element's in r²SCAN by under 1% on average. No larger cell was tried, and no second code has repeated a film.", "lab_check": "Against seven measured couplings of Zn, Ga and O in crystalline oxides and hydroxides, r²SCAN's median miss was 20%, which misses our bar of 15%, LAK's 20% and HSE06's 18%. r²SCAN's were 20 to 26% too small at three Ga, 43% at the one Zn, and up to 17% too large at three O. With semicore potentials, which we tried afterwards, its median miss was 18%. We found none at In or H, or in a film.", "series": "Quadrupole couplings: oxygen vacancies in amorphous InGaZnO₄ of low density (4.75 g/cm³)", "cell": {"name": "cell 5, site 103", "atoms_with_no_defect": "In24 Ga24 Zn24 O96", "side_Å": 13.77, "film's_density_g/cm³": 4.75}, "charge": "0", "metals_about_the_vacant_site_in_the_perfect_film": "In3Ga", "atoms_within_4_Å_of_the_defect_or_described_below,_by_their_numbers_in_this_cell,_xyz_in_Å": "the vacant site: 0.00 0.00 0.00; In 8: -1.25 -0.34 0.97; In 21: -0.23 2.07 -0.59; O 80: 0.58 0.84 -2.22; In 0: -0.07 -1.17 -2.24; Ga 32: 2.43 -0.93 0.38; O 87: 1.85 -1.71 -1.46; O 151: 2.09 0.13 2.14; O 165: 1.49 -2.54 1.01; O 142: 3.08 0.64 -0.41; O 90: -3.11 -0.72 -0.10; O 140: -2.32 2.27 -0.48; O 159: 1.18 3.04 0.52; O 163: -0.48 2.03 2.61; O 88: -1.27 -2.74 -1.49; O 144: -1.71 -2.56 1.41; Zn 52: 1.58 2.13 2.16; O 155: -2.07 -0.60 -2.79; Zn 67: 2.64 1.00 -2.21; O 100: -2.20 -0.32 2.87; In 1: -3.31 0.76 -1.59", "nuclei": [{"nucleus": "¹⁷O of atom 140", "is": "the most changed O within 4 Å", "neighbours_(and_how_many_O_each_metal_has)": "Ga at 1.87 Å (4 O), In at 2.11 Å (4 O), In at 2.12 Å (5 O)", "from_the_defect_Å": 3.29, "in_the_perfect_film": "Ga at 1.95 Å (4 O), In at 2.15 Å (5 O), In at 2.16 Å (5 O), In at 2.62 Å (6 O)", "moved_from_there_Å": 0.32, "in_the_perfect_film_in_r²SCAN": {"C_Q_MHz": -3.67, "η": 0.74}, "C_Q_MHz": {"r²SCAN": 5.24, "LAK": 4.83, "HSE06": 5.53}, "η": {"r²SCAN": 0.69, "LAK": 0.7, "HSE06": 0.66}}, {"nucleus": "¹¹⁵In of atom 8", "is": "a metal with a share of the trapped electrons", "neighbours": "O at 2.12, 2.18 and 2.30 Å; nearest metal Ga at 3.04 Å", "from_the_defect_Å": 1.62, "in_the_perfect_film": "O at 2.07, 2.09, 2.09, 2.25, 2.39 and 2.62 Å; nearest metal Ga at 3.07 Å", "moved_from_there_Å": 0.61, "s_electrons_gained_in_r²SCAN": 0.21, "in_the_perfect_film_in_r²SCAN": {"C_Q_MHz": 358, "η": 0.49}, "C_Q_MHz": {"r²SCAN": -381, "LAK": -391, "HSE06": -404}, "η": {"r²SCAN": 0.76, "LAK": 0.72, "HSE06": 0.75}}], "other_atoms_within_4_Å": {"columns": "the atom (and its neighbours), its distance from the defect in Å, C_Q in MHz in the perfect film in r²SCAN, the same here in r²SCAN, LAK and HSE06, and η here in r²SCAN", "rows": ["In 21 (4 O, was 5 O) 2.16 140 -156 -152 -168 0.39", "O 80 (In3Zn) 2.44 -1.05 1.46 1.34 1.60 0.91", "In 0 (5 O, was 6 O) 2.53 135 161 160 168 0.60", "Ga 32 (5 O) 2.62 -15.5 -25.1 -25.4 -26.2 0.60", "O 87 (In2GaZn) 2.91 1.90 1.00 0.93 1.07 0.64", "O 151 (Ga2Zn) 2.99 4.27 4.82 4.62 4.94 0.90", "O 165 (InGaZn2) 3.12 -2.71 2.67 2.50 2.82 0.95", "O 142 (InGaZn) 3.17 5.70 6.08 5.77 6.27 0.45", "O 90 (In2Ga) 3.19 5.18 4.82 4.47 4.98 0.74", "O 159 (InZn2) 3.30 5.42 4.95 4.49 5.15 0.62", "O 163 (InGaZn, was In2Ga) 3.34 -3.63 4.42 4.15 4.64 0.85", "O 88 (InGa2) 3.37 2.85 3.90 3.70 4.03 0.62", "O 144 (In2GaZn) 3.39 -2.85 -3.30 -3.18 -3.32 0.20", "Zn 52 (4 O) 3.42 22.4 14.8 15.2 15.3 0.99", "O 155 (In2GaZn) 3.53 -1.75 -1.86 -1.86 -1.89 0.60", "Zn 67 (4 O) 3.59 30.3 31.8 32.2 32.2 0.83", "O 100 (In3) 3.63 3.60 4.23 3.73 4.50 0.51", "In 1 (5 O) 3.75 328 266 262 280 0.45"]}, "run_times": ["r²SCAN ground state, with core levels and field gradients, in VASP, 2 runs (167 to 168 atoms): 758 to 845 s each on 16 vCPUs (AMD EPYC, Intel Xeon).", "LAK ground state, with core levels and field gradients, in VASP (167 atoms): 795 s on 16 vCPUs (Intel Xeon).", "HSE06 ground state, with core levels and field gradients, in VASP (167 atoms): 4,641 s on 16 vCPUs (AMD EPYC)."]}